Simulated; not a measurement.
{"property": "capture of carriers at a defect's level", "host": "4H-SiC", "formula": "SiC", "space_group": "P6_3mc", "defect": "Ga on a site of Si next to Ga on a site of Si", "symbol": "Ga_Si–Ga_Si", "level": "(0/-1)", "lies_on": "the hexagonal site of Si and the hexagonal site of Si", "series": ["Capture at the levels of Ga_Si–Ga_Si in 4H-SiC", "Capture at the (0/-1) level of Ga_Si in 4H-SiC, alone and with a neighbouring defect"], "method": "Every value is calculated by DFT, and not measured, in our plane-wave PAW DFT code. Each is under its method's name: the screened hybrid HSE06; DD-r²SCAN, which is r²SCAN with a share of 1/ε∞ = 0.151 of unscreened exact exchange; the middle-range hybrid HISS; or plain r²SCAN, whose gap is too narrow. The cell has 160 sites, on r²SCAN's lattice, with a shifted 2×2×2 k-mesh and smooth cutoffs centred on 390 eV (HSE06, DD-r²SCAN, HISS and r²SCAN). Each charge's start came from a search of many sites, shapes and spins in r²SCAN and HSE06, on an earlier build. HSE06 relaxed those starts. To find two states that a downhill path joins, one charge's structure is then given the other charge and relaxed. Each method relaxed both states at those spins, and followed each along the line through the minima, with closed shells kept unpolarised. Lower electronic states were searched for at both minima's structures, and not at the other points. The points take a looser SCF tolerance than the default, which moved a test's energy by under 0.2 meV. Where the carrier leaves its orbital on the defect, the difference of the two curves is extended as a straight line. Levels have Kumagai and Oba's correction (Phys. Rev. B 89, 195205), and count from that method's own band edges. The ions beyond the cell are added, as a second vibration that a point charge displaces, to the relaxation energies, Huang–Rhys factors, light, barriers and cross-sections. Cross-sections follow Alkauskas, Yan and Van de Walle (Phys. Rev. B 90, 075202), on each method's anharmonic curves. All take HSE06's electron–phonon coupling with the bands within 26 meV of the edge, uncorrected for the cell's charge, and a point charge's Sommerfeld factor at HSE06's harmonic mean mass. That analysis is by our own code. There is no spin–orbit coupling, dispersion term, vibrational entropy or narrowing of the gap by vibrations.", "lab_check": {"result": "This kind missed most of the marks that were set before it was compared with measurements. Only its levels passed. The figures are HSE06's, mostly for Si, Ge and GaN, and no gate oxide or silicon nitride was checked.", "levels": "Passed in HSE06 and DD-r²SCAN, and missed in the other two. 55 of 57 were found, and missed by 0.13 eV on average (10% of the gap), and by up to 0.67. DD-r²SCAN's missed by 0.13, HISS's by 0.18 and r²SCAN's by 0.28. Differences within a host missed by 0.14 eV, which is 90% of their mean size, though those over 0.2 eV had the right sign in 93% of pairs. The only three in oxides (Ga₂O₃ and ZnO) were all about 0.4 eV too shallow (34 to 71% of their depth). HSE06's gaps of GaN and AlN are 8% too narrow, and the other hybrids' 5 to 16% too wide. Oxides' gaps may be further off.", "relaxation_energies": "Missed. 20 were too large by 0.17 eV on average (53% of the measured mean), as an offset and not a factor, and the other hybrids' were larger still. In GaN about 0.07 eV of that comes from how the measured ones are defined. Changes within a host were good to 28%, and those over 0.1 eV had the right sign in 96% of pairs. Ten phonon energies were 37% too low, largely as they leave out the ions beyond the cell.", "light": "Missed. All 16 energies were too low, by 0.45 eV on average (17%; DD-r²SCAN's missed by 12% and HISS's by 11%) and by up to 1.3 in ZnO, though changes over 0.2 eV within a host all had the right sign. Ten widths in GaN were within 11% on average, but their order was unreliable.", "cross_sections": "Missed badly. 30 of 44 got a value. The 16 that release under three times their relaxation energy were off by a median factor of 10, and by up to 10⁵. The other 14 were off by a median factor of about 6,000, and by up to 10¹⁰ or more, nearly all too low, as were all 7 at attractive centres.", "barriers": "Missed. The cross-sections' own had a value for only 11, which missed by 0.02 eV on average, or as much as their size. Of the 16 classical barriers on the curves, 8 were under 0.1 eV, and the rest were 0.12 to 2.3 eV. So a high barrier or a small cross-section here doesn't show that the real capture is slow."}, "known_error": "A random sample, of 69 levels of 25 defects, was repeated in HSE06 in a cell about twice as large, at one k-point. In gaps over 2 eV the levels moved by 0.3% of the gap on average, the relaxation energies by 1.5% of their mean and the barriers by 5% of theirs. In narrower gaps those were 1.3%, 7% and 27%, the last mostly in a few cases. Cross-sections typically moved under twofold, but at worst by over 10⁵ (in Ge). By the later, fuller set of those repeats, about one in nine distances between the minima, and one in seven Huang–Rhys factors, moved by 10% or more. Searching 26 crossings in all coordinates changed their barriers by about 20% of their mean, and lowered 5 by over 0.1 eV. In a small cell, VASP's HSE06 repeated 172 sums of the two relaxation energies to 0.3% of their mean in the wider gaps, and to 0.5% in the narrower. In one more it ended in another electronic state, and was 55% higher. A barrier that rests on an extended curve is rough. Searching 61 defects again, with three times the random moves, found a lower state at 7 of their 183 stable charges (4%).", "definitions": "Q is the mass-weighted distance along the straight line from the higher charge's minimum (x = 0) to the lower's (x = 1). A charge's relaxation energy is its energy at the other's structure above its own minimum. Its phonon energy is from the cell's curvature along Q about that minimum, and its Huang–Rhys factor counts the phonons in its relaxation. A barrier on the curves is the least classical energy at which the two states meet, with the carrier at its band's edge. Tunnelling or a crossing off the line can make a real activation energy far lower, and a repulsive centre's field adds to it. Marcus's is (released − λ)²/4λ, for the mean relaxation energy λ, where the two are within twofold. A capture is inverted if it releases more than the final charge's relaxation energy. Light's energies are vertical ones, between the level and that band's edge. They're given where they lie in the gap and both charges keep the carrier on the defect, and don't show that it glows. A width is at half height, for a Gaussian. It takes one vibration along the line for all those in the cell, and so is narrower than they would give wherever soft and stiff ones both take part. A cross-section is for direct capture by many phonons alone, into one final structure, and is the coefficient over √(3kT/m), with the density-of-states mass. It leaves out capture through excited or hydrogen-like states, other vibrations, Auger capture and light, so a real one can be far larger. The carrier is taken to be in its band, though many oxides trap holes by themselves. A host's atom between the sites, with an empty site beside it, has sometimes just swung aside by about 1 Å, with its bonds whole. A small v is a vacancy.", "notes_with_values_in_HSE06_unless_they_name_another_method": ["Some of these results are doubtful; see the notes after them."], "band_gap_eV": {"HSE06": 3.14, "DD-r²SCAN": 3.5, "HISS": 3.68, "r²SCAN": 2.61}, "level_above_valence_band_eV": {"HSE06": 0.24, "DD-r²SCAN": 0.33, "HISS": 0.21, "r²SCAN": 0.19}, "distance_between_the_minima_u½Å": {"HSE06": 0.5, "DD-r²SCAN": 0.46, "HISS": 0.63, "r²SCAN": 0.24}, "longest_move_of_an_atom_Å": {"HSE06": 0.03, "DD-r²SCAN": 0.03, "HISS": 0.04, "r²SCAN": 0.01}, "part_of_each_relaxation_energy_from_ions_beyond_the_cell_eV": 0.09, "states": [{"charge": 0, "net_spin_μB": 0, "structure_in_HSE06": "One Ga lies on a 4-fold site of Si, with 4 C at 1.96 to 2.06 Å. One Ga lies on a 4-fold site of Si, with 4 C at 1.96 to 2.06 Å. Those two atoms are 3.02 Å apart.", "relaxation_energy_eV": {"HSE06": 0.15, "DD-r²SCAN": 0.14, "HISS": 0.18, "r²SCAN": 0.11}, "phonon_energy_meV": {"HSE06": 44, "DD-r²SCAN": 47, "HISS": 44, "r²SCAN": 53}, "Huang_Rhys_factor": {"HSE06": 2.0, "DD-r²SCAN": 1.9, "HISS": 2.8, "r²SCAN": 1.1}}, {"charge": -1, "net_spin_μB": 1, "structure_in_HSE06": "One Ga lies on a 4-fold site of Si, with 4 C at 1.98 to 2.02 Å. One Ga lies on a 4-fold site of Si, with 4 C at 1.98 to 2.03 Å. Those two atoms are 3.06 Å apart.", "relaxation_energy_eV": {"HSE06": 0.16, "DD-r²SCAN": 0.15, "HISS": 0.2, "r²SCAN": 0.11}, "phonon_energy_meV": {"HSE06": 49, "DD-r²SCAN": 51, "HISS": 50, "r²SCAN": 57}, "Huang_Rhys_factor": {"HSE06": 2.2, "DD-r²SCAN": 2.0, "HISS": 3.1, "r²SCAN": 1.1}}], "electron_capture": {"reaction": "Ga_Si–Ga_Si(0) + e⁻ → Ga_Si–Ga_Si(-1)", "centre": "neutral", "energy_released_eV": {"HSE06": 2.9, "DD-r²SCAN": 3.17, "HISS": 3.48, "r²SCAN": 2.42}, "barrier_on_the_curves_eV": {"HSE06": "over 2.5", "DD-r²SCAN": "over 2.5", "HISS": "over 2.5", "r²SCAN": "over 2.5"}, "Marcus's_barrier_eV": {"HSE06": "over 2.5", "DD-r²SCAN": "over 2.5", "HISS": "over 2.5", "r²SCAN": "over 2.5"}, "emitted_light_eV": {"HSE06": 2.74, "DD-r²SCAN": 3.02, "HISS": 3.27, "r²SCAN": 2.31}, "its_width_at_0_K_eV": {"HSE06": 0.28, "DD-r²SCAN": 0.28, "HISS": 0.31, "r²SCAN": 0.26}, "absorbed_light_that_frees_the_carrier_eV": {"HSE06": 3.05, "DD-r²SCAN": 3.31, "HISS": 3.66, "r²SCAN": 2.53}, "doubts_on_the_cross_section": "In HSE06 the capture releases over three times its relaxation energy, where one vibration gives far too little, and other routes usually take over. The coupling along the line is very weak, as it is where symmetry forbids it, so other vibrations, or a band just past the edge, may carry the capture.", "direct_multiphonon_cross_section_at_300_K_cm²": {"HSE06": "under 1e-24", "DD-r²SCAN": "under 1e-24", "HISS": "under 1e-24", "r²SCAN": "under 1e-24"}, "in_HSE06": {"coupling_eV_per_u½Å": 0.0016, "coupling_taken_at": "Ga_Si–Ga_Si(0)", "Sommerfeld_factor_at_300_K": 1.0}}, "hole_capture": {"reaction": "Ga_Si–Ga_Si(-1) + h⁺ → Ga_Si–Ga_Si(0)", "centre": "attractive", "energy_released_eV": {"HSE06": 0.24, "DD-r²SCAN": 0.33, "HISS": 0.21, "r²SCAN": 0.19}, "barrier_on_the_curves_eV": {"HSE06": 0.02, "DD-r²SCAN": 0.07, "HISS": 0.0, "r²SCAN": 0.01}, "Marcus's_barrier_eV": {"HSE06": 0.01, "DD-r²SCAN": 0.06, "HISS": 0.0, "r²SCAN": 0.01}, "emitted_light_eV": {"HSE06": 0.09, "DD-r²SCAN": 0.19, "r²SCAN": 0.08}, "absorbed_light_that_frees_the_carrier_eV": {"HSE06": 0.4, "DD-r²SCAN": 0.49, "HISS": 0.41, "r²SCAN": 0.3}, "doubts_on_the_cross_section": "A value over 2.6e-14 cm² passes what s-wave scattering allows at 300 K, so it only shows that the capture is very fast.", "direct_multiphonon_cross_section_at_300_K_cm²": {"HSE06": 1.7e-13, "DD-r²SCAN": 7.9e-14, "HISS": 3.2e-13, "r²SCAN": 7.5e-14}, "its_range_among_the_hybrids_in_decades": 0.6, "in_HSE06": {"coupling_eV_per_u½Å": 0.097, "coupling_taken_at": "Ga_Si–Ga_Si(0)", "Sommerfeld_factor_at_300_K": 13.0, "coefficient_at_300_K_cm³_per_s": 1.6e-06, "cross_section_cm²": {"150 K": 3.2e-13, "450 K": 1.3e-13}, "its_activation_energy_near_300_K_eV": -0.02}}, "agreement_between_methods": {"the_level_lies": {"in the gap's lower half": "HSE06, DD-r²SCAN, HISS and r²SCAN"}, "the_lower_barrier_on_the_curves_is": {"the hole's": "HSE06, DD-r²SCAN, HISS and r²SCAN"}, "the_electron's_capture_is": {"inverted": "HSE06, DD-r²SCAN, HISS and r²SCAN"}, "the_hole's_capture_is": {"inverted": "HSE06, DD-r²SCAN, HISS and r²SCAN"}, "range_of_λ_among_the_hybrids_as_percent_of_its_mean": 26}, "atoms_in_HSE06": {"orbital_that_takes_the_carrier": "By Löwdin's projections at x = 0.5 and one k-point, which can make like atoms differ, it has 23% on C5 (mostly p), 12% on C7 (mostly p) and 11% on C6 (mostly p), and 10% on the half of the atoms that is furthest from the defect.", "bonds_and_near_distances_that_change_most_Å_from_0_to_-1": ["C7–Ga1 2.059 → 2.025", "C6–Ga2 2.056 → 2.025", "Si1–C6 1.890 → 1.868", "C7–Si2 1.889 → 1.867", "C5–Ga2 2.041 → 2.023", "C4–Ga1 1.967 → 1.982"], "columns": "atom | place at x = 0, in Å from the defect's middle | move to x = 1, in Å | moments at x = 0 and 1, in μB | Bader charges likewise", "nearest_atoms": ["Ga1 | 0.76 1.31 0.00 | -0.01 0.03 -0.01 | 0.00 0.06 | 1.29 1.31", "Ga2 | -0.76 -1.31 0.00 | -0.02 -0.01 -0.01 | 0.00 0.06 | 1.29 1.31", "C1 | 0.82 -2.23 -0.71 | 0.00 0.00 0.00 | 0.00 0.01 | -2.61 -2.64", "C2 | 2.35 0.41 -0.71 | 0.00 0.00 0.00 | 0.00 0.01 | -2.61 -2.64", "C3 | -0.81 -1.30 1.97 | 0.00 0.00 0.00 | 0.00 0.01 | -2.60 -2.64", "C4 | 0.72 1.35 1.97 | 0.00 0.00 0.00 | 0.00 0.01 | -2.60 -2.64", "C5 | -0.96 0.56 -0.80 | 0.02 -0.01 0.02 | 0.00 0.30 | -2.08 -2.16", "C6 | -2.46 -2.20 -0.73 | 0.01 -0.01 0.01 | 0.00 0.10 | -2.46 -2.57", "C7 | 0.69 3.23 -0.73 | 0.01 0.00 0.01 | 0.00 0.11 | -2.46 -2.57", "Si1 | -2.34 -3.96 -0.04 | -0.01 0.00 -0.01 | 0.00 0.02 | 2.84 2.85", "Si2 | 2.26 4.01 -0.04 | -0.01 0.01 -0.01 | 0.00 0.02 | 2.84 2.85"]}, "curves_in_HSE06": {"columns": "x | Q in u½Å | the cell's energy in eV above its own minimum, of Ga_Si–Ga_Si(0) | of Ga_Si–Ga_Si(-1). Brackets mark a point that the curve leaves out, as one charge's electrons are changing their state there or before it, and a dash one that wasn't obtained.", "points": ["-6.48 | -3.22 | 2.598 | 3.889", "-4.77 | -2.37 | 1.401 | 2.343", "-3.15 | -1.57 | 0.606 | 1.225", "-1.56 | -0.78 | 0.146 | 0.469", "0.00 | 0.00 | 0.000 | 0.072", "0.50 | 0.25 | 0.015 | 0.018", "1.00 | 0.50 | 0.057 | 0.000", "2.40 | 1.19 | 0.313 | 0.140", "3.89 | 1.93 | (0.733) | 0.594", "5.48 | 2.72 | – | 1.281", "7.75 | 3.85 | – | 2.869"]}, "host_crystal": {"primitive_cell_Å": ["3.0779 0.0000 0.0000", "-1.5390 2.6655 0.0000", "0.0000 0.0000 10.0772"], "supercell_matrix": [[0, 4, 0], [2, -1, -1], [-5, -2, 0]], "nearest_image_Å": 12.3, "means_over_directions_in_r²SCAN": {"optical_permittivity": 6.64, "static_permittivity": 10.0, "mean_longitudinal_optical_phonon_meV": 121}, "masses_of_one_band_and_valley_in_HSE06": {"electron": {"density_of_states": 0.35, "harmonic_mean": 0.34}, "hole": {"density_of_states": 1.6, "harmonic_mean": 0.68}}}, "notes_on_the_results": {"notes_with_values_in_HSE06_unless_they_name_another_method": ["In the search for starts Ga_Si–Ga_Si(0) had another spin within 0.1 eV, so its spin is undecided.", "At the other charge's structure Ga_Si–Ga_Si(0) has a lower electronic state than the one whose values are given: by 0.05 eV in HISS (net spin 1.5 μB)."]}, "run_times": ["HSE06 relaxation and search for lower electronic states in our DFT code, 3 runs (160 atoms): 26 to 30 s each on one H100.", "HSE06 in our DFT code: both charges' relaxations, the points of both curves, and the searches for lower electronic states (160 atoms): 223 s on one H100.", "HSE06 relaxation of the perfect supercell, and band edges in the primitive cell, in our DFT code (160 atoms): 12 s on one H200.", "HSE06 electron–phonon couplings with the band edges in our DFT code (160 atoms): 117 s on one H100.", "DD-r²SCAN in our DFT code: both charges' relaxations, the points of both curves, and the searches for lower electronic states (160 atoms): 262 s on one H100.", "DD-r²SCAN relaxation of the perfect supercell, and band edges in the primitive cell, in our DFT code (160 atoms): 15 s on one H100.", "HISS in our DFT code: both charges' relaxations, the points of both curves, and the searches for lower electronic states (160 atoms): 264 s on one H100.", "HISS relaxation of the perfect supercell, and band edges in the primitive cell, in our DFT code (160 atoms): 33 s on one H200.", "r²SCAN in our DFT code: both charges' relaxations, the points of both curves, and the searches for lower electronic states (160 atoms): 1,018 s on 32 vCPUs (AMD EPYC 9755).", "r²SCAN relaxation of the perfect supercell, and band edges in the primitive cell, in our DFT code (160 atoms): 17 s on 32 vCPUs (AMD EPYC)."]}